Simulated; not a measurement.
{"formula": "Ba3Sb2O", "space_group": "Pbam", "property": "self-trapping of a carrier as a small polaron", "of": {"carrier": "hole"}, "method": {"name": "r²SCAN+rVV10 supercell at one k-point, searched from several distortions in PBEsol, with the carrier's self-interaction avoided by taking its energy from an orbital of the distorted, neutral cell and its forces from a run with a twentieth of it, and corrected for the cell's size", "program": "VASP 6.6.1, with our DFT code for the permittivities, and pydefect 0.10.1 for the correction", "known_error": "In 34 cases in oxides and halides, of which only three were free holes, it agreed with measurement on whether a carrier traps itself."}, "notes": ["A starting distortion around a single atom was calculated for Sb and O, and for no other element.", "The values leave out spin–orbit coupling.", "The remaining notes are on the crystal's structure and ground state.", "Without spin–orbit coupling, a narrow gap in r²SCAN+rVV10 of a compound of Sb, Te, Hg or Tl can be too wide as well as too narrow."], "values": {"trapping_energy_eV": 0.0}, "structure": {"cell": {"a": 12.45, "b": 12.689, "c": 5.087}, "sites": [["Ba", "4g", 0.0289, 0.1734, 0], ["Ba", "4g", 0.1812, 0.5157, 0], ["Ba", "4h", 0.2445, 0.7391, 0.5], ["Sb", "4h", 0.0121, 0.3879, 0.5], ["Sb", "4h", 0.1121, 0.9785, 0.5], ["O", "4g", 0.2299, 0.1942, 0]], "relaxed_in": "r²SCAN+rVV10", "starting_structure": "a measured one from the Crystallography Open Database"}, "ground_state": {"method": "r²SCAN+rVV10", "program": "our DFT code", "energy_above_hull_meV_per_atom": 0, "magnetic_order": "none"}, "notes_on_the_results": {"notes": ["The supercell has 48 atoms, and its images lie 10.2 Å apart. In that cell, at one mean-value k-point, away from Γ, VASP relaxed five starting distortions with PBEsol, and then with r²SCAN+rVV10 the three lowest that stayed localised. In r²SCAN+rVV10, at that k-point, the undistorted cell's highest filled orbital is 72% on Sb, 20% on Ba and 8% on O, counting only what lies within spheres about the atoms. The hole's level is the energy of the highest filled orbital of the distorted, neutral cell.", "A localised hole is only metastable, and costs 0.07 eV more than a free one at the valence-band top. So the trapping energy is given as 0, though that cost is within this method's error. Its level lies 0.18 eV above that edge, and the distortion costs 0.25 eV.", "16% of its orbital is on one Sb, with 46% in all on three more Sb, up to 5.8 Å away. The first Sb's bond to Sb, of 2.85 Å, shortens by 0.05 Å, and its 8 bonds to Ba, of 3.46 to 3.74 Å, lengthen by between 0.02 and 0.05 Å.", "These energies already include pydefect's correction for the cell's small size, mostly for the ions' polarisation beyond it. It lowers the hole's energy by 0.11 eV and deepens its level by 0.22 eV, but those parts depend on the supercell, and only the totals belong to the crystal. The correction uses a high-frequency permittivity of 6.9 to 8.5 by axis, and a static permittivity of 15.3 to 17.3 by axis."]}, "run_times": {"this_property": ["Our DFT code, r²SCAN single point (24 atoms, 12 k-points): 23 s on 4 vCPUs (AMD EPYC).", "Our DFT code, r²SCAN single point (24 atoms, 72 k-points): 17 s on 16 vCPUs (AMD EPYC).", "Our DFT code, r²SCAN single point with band energies, 4 runs (24 atoms, 32 k-points): from 22 s (bands at 34 k-points) to 46 s (bands at 67 k-points) on 16 vCPUs (AMD EPYC), summing to 1.9 min.", "Our DFT code, r²SCAN DFPT Γ-point phonons, permittivity and Born charges with their ground state (24 atoms, 72 k-points, further k-points of its own for the field's response): 7.5 min on 16 vCPUs (AMD EPYC).", "pydefect, finite-size charge corrections, 8 runs: 2 to 4 s each on 4 vCPUs (AMD EPYC), summing to 25 s."]}}